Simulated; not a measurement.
{"formula": "C7H7NO3S", "space_group": "P-1", "property": "orbital make-up of the electronic states", "method": {"name": "r²SCAN+rVV10, with Löwdin's projections of the states", "program": "our DFT code", "known_error": "In our tests on 61 crystals, our DFT code and VASP agreed within 0.05 eV on a centre and 1 point on a share nine times in ten, but another choice of orbitals often changes a share by 10 to 60% of itself, and typically moves a centre by 0.1 eV, or by 0.3 for an early metal's d and 0.7 for a metal's p."}, "notes": ["Our DFT code projects the states on free atoms' orbitals, made orthogonal by Löwdin's method, and our own script averages over energy, so counts and shares are approximate.", "A shell's centre is the mean energy of the middle 80% of its filled states, over all its element's atoms, and its marks are the means around their 10% and 90% points. Its count includes its share of the bonds, so a formally empty shell has one too.", "Energies are from the valence-band top, and states are counted down to −12 eV. A shell may have gaps between its marks, so its centre is a mean and needn't be a level. Weight in a distant band can pull a mark far out, and the centre too.", "The shares of the highest filled and the lowest empty state are means over any states that are degenerate with them. Those within 0.3 eV can differ, since a flatter band nearby can outweigh that state.", "The rest of the states lies in shells that aren't named, such as most elements' outer s, or in no orbital, as between the atoms."], "caution": "Some of these results are doubtful; see the notes after them.", "values": {"filled_shells": {"C 2p": {"electrons_per_atom": 2.9, "centre_eV": -5.0, "lower_mark_eV": -9.5, "upper_mark_eV": -1.5}, "H 1s": {"electrons_per_atom": 0.7, "centre_eV": -5.84, "lower_mark_eV": -10.2, "upper_mark_eV": -3.5}, "O 2p": {"electrons_per_atom": 4.5, "centre_eV": -3.47, "lower_mark_eV": -8.4, "upper_mark_eV": -1.1}, "N 2p": {"electrons_per_atom": 1.8, "centre_eV": -8.29, "lower_mark_eV": -8.9, "upper_mark_eV": -6.7}, "S 3p": {"electrons_per_atom": 2.7, "centre_eV": -4.7, "lower_mark_eV": -7.6, "upper_mark_eV": -0.6}}, "shares_within_0.3_eV_of_the_valence_band_top_percent": {"O 2p": 48, "S 3p": 21, "C 2p": 18, "H 1s": 2, "the rest": 11}, "shares_within_0.3_eV_of_the_conduction_band_bottom_percent": {"O 2p": 41, "C 2p": 29, "N 2p": 25, "S 3p": 1, "H 1s": 1, "the rest": 3}, "shares_of_the_highest_filled_state_percent": {"O 2p": 48, "S 3p": 21, "C 2p": 18, "H 1s": 2, "the rest": 11}, "shares_of_the_lowest_empty_state_percent": {"O 2p": 40, "C 2p": 29, "N 2p": 25, "S 3p": 1, "H 1s": 1, "the rest": 4}}, "structure": {"cell": {"a": 6.056, "b": 7.651, "c": 7.927, "alpha": 85.16, "beta": 88.26, "gamma": 86.58}, "sites": [["C", "2i", 0.073, 0.2441, 0.2687], ["C", "2i", 0.0889, 0.2907, 0.5619], ["C", "2i", 0.1135, 0.7826, 0.4025], ["C", "2i", 0.1314, 0.8279, 0.697], ["C", "2i", 0.1842, 0.3055, 0.3996], ["C", "2i", 0.2245, 0.8428, 0.5345], ["C", "2i", 0.3738, 0.7083, 0.9644], ["H", "2i", 0.1449, 0.2505, 0.1415], ["H", "2i", 0.1828, 0.7935, 0.2751], ["H", "2i", 0.2324, 0.6355, 0.0124], ["H", "2i", 0.342, 0.3641, 0.3795], ["H", "2i", 0.3813, 0.9021, 0.5101], ["H", "2i", 0.4686, 0.6354, 0.8718], ["H", "2i", 0.4749, 0.7397, 0.0677], ["O", "2i", 0.1234, 0.3422, 0.8425], ["O", "2i", 0.3842, 0.4216, 0.6645], ["O", "2i", 0.4655, 0.0063, 0.7841], ["N", "2i", 0.2071, 0.3556, 0.6989], ["S", "2i", 0.2713, 0.9165, 0.8648]], "relaxed_in": "r²SCAN+rVV10", "starting_structure": "a measured one from the Crystallography Open Database"}, "ground_state": {"method": "r²SCAN+rVV10", "program": "our DFT code", "energy_above_hull_meV_per_atom": 417, "magnetic_order": "none"}, "notes_on_the_results": {"notes": ["What a shell has below the lowest energy that is counted, as in the 2s bands of N, O and F, is left out, so its count can be short. That limit may run through a band here, so the marks and centres of H 1s may depend on it.", "The remaining notes are on the crystal's structure and ground state.", "In our tests on crystals of molecules, so narrow a gap in r²SCAN+rVV10 was typically 25 to 40% narrower than HSE06's, which may itself be too narrow."]}, "run_times": {"this_property": ["Our DFT code, r²SCAN+rVV10 single point with density of states (38 atoms, 4×4×4 k-mesh, 504-point k-mesh for the density of states): 62 s on 16 vCPUs (AMD EPYC)."]}}